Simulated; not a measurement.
{"formula": "BeAl2B28", "space_group": "P1", "property": "spin–orbit splittings at the band edges", "method": {"name": "r²SCAN with spin–orbit coupling", "program": "dft", "known_error": "In our tests on 11 semiconductors with no atom heavier than tellurium, r²SCAN's split-off energies were typically 5% under the measured ones (in Carrier and Wei, arXiv:cond-mat/0403409), while its gaps are usually too narrow, and its spin splittings have had only one test against measurement (Sakano et al., arXiv:1205.3005)."}, "notes": ["The bands, and so the gap, were made self-consistent with spin–orbit coupling, with no atom moved.", "But for a few atoms, the crystal's cell is nearly 2 copies of a smaller one. The smaller cell's bands and phonon branches are folded into this one's zone, so a gap may be direct, or a state or mode lie at Γ, only by that folding.", "Coordinates of k are in the reciprocal axes of the conventional cell."], "caution": "The crystal's structure or ground state is in some doubt; see the notes after the results.", "values": {"r²SCAN_gap_without_the_coupling_eV": 0.85, "r²SCAN_gap_with_the_coupling_eV": 0.85, "valence_top_at": "zone-boundary point k = (0.5, −0.5, 0.5)", "conduction_bottom_at": "near k = (−0.27, 0.06, 0.58)", "valence_spin_splitting_meV": 0, "valence_spin_splitting_coefficient_α_eV_Å": "under 0.05", "conduction_spin_splitting_meV": 0}, "structure": {"cell": {"a": 7.164, "b": 7.195, "c": 10.921, "alpha": 102.68, "beta": 101.09, "gamma": 111.28}, "sites": [["Be", "1a", 0.0071, 0.0079, 0.0005], ["Be", "1a", 0.4639, 0.9127, 0.4503], ["Al", "1a", 0.0488, 0.5697, 0.5211], ["Al", "1a", 0.6633, 0.6495, 0.9851], ["Al", "1a", 0.7123, 0.4343, 0.723], ["Al", "1a", 0.7302, -0.0328, 0.2352], ["B", "1a", 0.0772, 0.7986, 0.8895], ["B", "1a", 0.0733, 0.2901, 0.3885], ["B", "1a", 0.0862, 0.5579, 0.807], ["B", "1a", 0.0861, 0.2943, 0.559], ["B", "1a", 0.0907, 0.7995, 0.0579], ["B", "1a", 0.0862, 0.0515, 0.308], ["B", "1a", 0.1083, 0.4104, 0.9253], ["B", "1a", 0.109, 0.5637, 0.0831], ["B", "1a", 0.1085, 0.9096, 0.4276], ["B", "1a", 0.1113, 0.0641, 0.585], ["B", "1a", 0.3123, 0.8042, 0.8611], ["B", "1a", 0.3126, 0.4544, 0.519], ["B", "1a", 0.315, 0.961, 0.0208], ["B", "1a", 0.3122, 0.3005, 0.3596], ["B", "1a", 0.329, 0.5636, 0.8847], ["B", "1a", 0.3359, 0.8105, 0.1379], ["B", "1a", 0.3371, 0.3134, 0.6373], ["B", "1a", 0.3347, 0.0698, 0.3852], ["B", "1a", 0.3463, 0.57, 0.0547], ["B", "1a", 0.3505, 0.0763, 0.5555], ["B", "1a", 0.4637, 0.8124, 0.0136], ["B", "1a", 0.4734, 0.3161, 0.5128], ["B", "1a", 0.4827, 0.2207, 0.1129], ["B", "1a", 0.4804, 0.8811, 0.7697], ["B", "1a", 0.4796, 0.4793, 0.7956], ["B", "1a", 0.4784, 0.3774, 0.2678], ["B", "1a", 0.4834, 0.7243, 0.6147], ["B", "1a", 0.4826, 0.9793, 0.2968], ["B", "1a", 0.514, 0.4851, 0.1384], ["B", "1a", 0.5208, 0.9916, 0.6409], ["B", "1a", 0.6208, 0.2184, 0.2667], ["B", "1a", 0.6247, 0.7207, 0.766], ["B", "1a", 0.6765, 0.1457, 0.8065], ["B", "1a", 0.6715, 0.6407, 0.3061], ["B", "1a", 0.6761, 0.3876, 0.0581], ["B", "1a", 0.6816, 0.378, 0.8969], ["B", "1a", 0.6833, 0.8785, 0.3968], ["B", "1a", 0.6865, 0.896, 0.5613], ["B", "1a", 0.743, 0.9856, 0.0466], ["B", "1a", 0.7413, 0.9749, 0.8832], ["B", "1a", 0.7426, 0.4887, 0.5473], ["B", "1a", 0.7448, 0.2233, 0.1374], ["B", "1a", 0.7351, 0.4695, 0.3833], ["B", "1a", 0.749, 0.7257, 0.6383], ["B", "1a", 0.7981, 0.6436, 0.1804], ["B", "1a", 0.8028, 0.1522, 0.6782], ["B", "1a", 0.9065, 0.8835, 0.8044], ["B", "1a", 0.9037, 0.3759, 0.3034], ["B", "1a", 0.9407, 0.3899, 0.6459], ["B", "1a", 0.939, 0.8869, 0.1451], ["B", "1a", 0.9394, 0.1507, 0.8325], ["B", "1a", 0.9354, 0.6414, 0.3308], ["B", "1a", 0.9431, 0.9914, 0.6765], ["B", "1a", 0.9402, 0.4843, 0.1735], ["B", "1a", 0.954, 0.5566, 0.9298], ["B", "1a", 0.9509, 0.0525, 0.433]], "relaxed_in": "r²SCAN", "starting_structure": "a guess, made by putting other elements into another crystal's structure, and relaxing or resizing it with learned potentials"}, "ground_state": {"method": "r²SCAN", "program": "dft", "energy_above_hull_meV_per_atom": 0, "magnetic_order": "none"}, "notes_on_the_results": {"notes": ["Without the coupling, neither edge is a threefold level that lies clear of the other bands, so no split-off energy is given.", "Spins at the valence edge: the band's two branches lie within 1 meV of each other. Near the zone-boundary point k = (0.5, −0.5, 0.5) they have no splitting that is linear in k, or one with a coefficient under 0.05 eV Å.", "Spins at the conduction edge: the band's two branches lie within 1 meV of each other. The edge is a valley away from the k-points at which time reversal makes them meet, so it has no linear coefficient.", "The remaining notes are on the crystal's structure and ground state.", "The crystal's relaxation moved far from the starting structure.", "At its size, the gap in r²SCAN is typically 20 to 40% too narrow, by our tests, and can be under half the real one."]}, "run_times": {"this_property": ["r²SCAN+SOC single point with band energies (62 atoms, 48 k-points, with a search for the band edges over many further k-points): 4.4 min on 16 vCPUs (Intel Xeon)."]}}